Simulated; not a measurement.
{"formula": "RbAg2FeV2O8", "space_group": "P-3", "property": "infrared spectrum", "method": {"name": "r²SCAN+U (U = 2.5 eV on Fe and 1 eV on V), from the harmonic vibrations at Γ and the Born charges, with those charges from Berry phases, and with the electronic permittivity in HSE06", "program": "dft", "known_error": "In our tests of r²SCAN on 200 measured infrared and Raman lines of 41 crystals, half of the frequencies were within 1.6% and nine in ten within 7%, soft ones worst, but no intensity was compared with a measurement; none of those tests was on a magnet."}, "notes": ["In our tests HSE06's electronic permittivity was 5% below the measured one in MnO, and 7 to 25% below PBEsol+U's in four oxides.", "By symmetry, the optical modes are 6Ag + 6Eg, seen in Raman spectra alone; and 7Au + 7Eu, seen in infrared spectra alone.", "Only a few kinds of bond are examined in naming a mode's motion, so it may also stretch others.", "The magnetic order has less symmetry than the atoms, and the modes are averaged over its domains, so any splitting that it causes is left out.", "The lines are at their harmonic, transverse frequencies. Stability away from Γ wasn't calculated. Intensities are areas, averaged over directions and for a mole of the formula as it's written. A relative one has the largest as 100, and is null where symmetry forbids the line. Brackets give the direction of the field that is absorbed. Only the main shares of the kinetic energy are given.", "The remaining notes are on the crystal's structure and ground state.", "In our tests on oxides, the gap in r²SCAN with a U missed measured ones by 0.5 eV on average, and was about as often too wide as too narrow.", "r²SCAN+U can choose the wrong magnetic order, or give one to a crystal that really has none."], "values": {"infrared_active_lines": 14, "strongest_line_cm-1": 729, "its_intensity_km_per_mol": 6853, "total_intensity_km_per_mol": 13589, "highest_polar_longitudinal_frequency_cm-1": 968, "lines": [{"frequency_cm-1": 63, "symmetry": "Ag", "relative_intensity": null, "raman_active": true, "kinetic_energy": "Ag 95%"}, {"frequency_cm-1": 68, "symmetry": "Eg", "relative_intensity": null, "raman_active": true, "kinetic_energy": "Ag 76%, O 18%"}, {"frequency_cm-1": 81, "symmetry": "Eu (⊥ c)", "relative_intensity": 0, "raman_active": false, "kinetic_energy": "Rb 84%"}, {"frequency_cm-1": 85, "symmetry": "Au (∥ c)", "relative_intensity": 0, "raman_active": false, "kinetic_energy": "Ag 59%, Rb 24%"}, {"frequency_cm-1": 109, "symmetry": "Eu (⊥ c)", "relative_intensity": 0, "raman_active": false, "kinetic_energy": "Ag 46%, O 29%, V 15%"}, {"frequency_cm-1": 121, "symmetry": "Au (∥ c)", "relative_intensity": 2, "raman_active": false, "kinetic_energy": "Rb 60%, O 21%"}, {"frequency_cm-1": 135, "symmetry": "Eg", "relative_intensity": null, "raman_active": true, "kinetic_energy": "O 70%, Ag 20%"}, {"frequency_cm-1": 160, "symmetry": "Eu (⊥ c)", "relative_intensity": 0, "raman_active": false, "kinetic_energy": "O 88%", "motion": "turns VO₄ groups"}, {"frequency_cm-1": 184, "symmetry": "Eg", "relative_intensity": null, "raman_active": true, "kinetic_energy": "O 70%, V 27%", "motion": "shifts VO₄ groups"}, {"frequency_cm-1": 190, "symmetry": "Ag", "relative_intensity": null, "raman_active": true, "kinetic_energy": "O 50%, V 45%", "motion": "shifts VO₄ groups"}, {"frequency_cm-1": 229, "symmetry": "Eu (⊥ c)", "relative_intensity": 26, "raman_active": false, "kinetic_energy": "Fe 68%, O 26%"}, {"frequency_cm-1": 255, "symmetry": "Au (∥ c)", "relative_intensity": 3, "raman_active": false, "kinetic_energy": "Fe 64%, O 25%"}, {"frequency_cm-1": 295, "symmetry": "Au (∥ c)", "relative_intensity": 0, "raman_active": false, "kinetic_energy": "O 83%", "motion": "turns VO₄ groups"}, {"frequency_cm-1": 313, "symmetry": "Ag", "relative_intensity": null, "raman_active": true, "kinetic_energy": "O 83%, V 17%", "motion": "turns VO₄ groups"}, {"frequency_cm-1": 326, "symmetry": "Eu (⊥ c)", "relative_intensity": 7, "raman_active": false, "kinetic_energy": "O 89%", "motion": "bends VO₄ groups"}, {"frequency_cm-1": 352, "symmetry": "Eg", "relative_intensity": null, "raman_active": true, "kinetic_energy": "O 86%", "motion": "bends VO₄ groups"}, {"frequency_cm-1": 354, "symmetry": "Ag", "relative_intensity": null, "raman_active": true, "kinetic_energy": "O 96%", "motion": "bends VO₄ groups"}, {"frequency_cm-1": 380, "symmetry": "Au (∥ c)", "relative_intensity": 7, "raman_active": false, "kinetic_energy": "O 74%, Fe 16%", "motion": "bends VO₄ groups"}, {"frequency_cm-1": 399, "symmetry": "Eg", "relative_intensity": null, "raman_active": true, "kinetic_energy": "O 91%", "motion": "bends VO₄ groups"}, {"frequency_cm-1": 415, "symmetry": "Eu (⊥ c)", "relative_intensity": 8, "raman_active": false, "kinetic_energy": "O 77%, V 18%", "motion": "bends VO₄ groups"}, {"frequency_cm-1": 711, "symmetry": "Eg", "relative_intensity": null, "raman_active": true, "kinetic_energy": "O 66%, V 34%", "motion": "stretches V–O antisymmetrically"}, {"frequency_cm-1": 729, "symmetry": "Eu (⊥ c)", "relative_intensity": 100, "raman_active": false, "kinetic_energy": "O 66%, V 33%", "motion": "stretches V–O antisymmetrically"}, {"frequency_cm-1": 793, "symmetry": "Au (∥ c)", "relative_intensity": 28, "raman_active": false, "kinetic_energy": "O 85%", "motion": "stretches V–O"}, {"frequency_cm-1": 857, "symmetry": "Ag", "relative_intensity": null, "raman_active": true, "kinetic_energy": "O 97%", "motion": "stretches V–O"}, {"frequency_cm-1": 909, "symmetry": "Au (∥ c)", "relative_intensity": 14, "raman_active": false, "kinetic_energy": "O 83%, V 17%", "motion": "stretches V–O"}, {"frequency_cm-1": 925, "symmetry": "Ag", "relative_intensity": null, "raman_active": true, "kinetic_energy": "O 73%, V 27%", "motion": "stretches V–O antisymmetrically"}]}, "structure": {"cell": {"a": 5.465, "c": 7.428}, "sites": [["Rb", "1a", 0, 0, 0], ["Ag", "2d", "1/3", "2/3", 0.2673], ["Fe", "1b", 0, 0, 0.5], ["V", "2d", "1/3", "2/3", 0.7304], ["O", "2d", "1/3", "2/3", 0.9534], ["O", "6g", 0.0787, 0.332, 0.6572]], "relaxed_in": "r²SCAN+U (U = 2.5 eV on Fe and 1 eV on V)", "starting_structure": "a calculated one from the Materials Project"}, "ground_state": {"method": "r²SCAN+U", "program": "dft", "energy_above_hull_meV_per_atom": 0, "magnetic_order": "antiferromagnetic"}, "notes_on_the_results": {"notes": ["The Born charges, as means over directions and each element's atoms, are 1.29 for Rb, 1.22 for Ag, 5.02 for Fe, 4.28 for V and −2.16 for O. A line's dipole needn't follow from the mean Born charges, since their principal values run from −4.42 to −0.82 for O."]}, "run_times": {"this_property": ["r²SCAN+U finite-difference Γ-point phonons with their ground state (28 atoms, 45 k-points, spin-polarised): 91 min on 16 vCPUs (Intel Xeon).", "r²SCAN+U single point with Berry-phase polarisation, 26 runs (28 atoms, 96 k-points, spin-polarised): 1.8 to 12 min each on 16 vCPUs, summing to 1.9 h.", "r²SCAN+U single point with Berry-phase polarisation, 17 runs (28 atoms, 96 k-points, spin-polarised): 31 to 37 s each on one H100 GPU, summing to 9.2 min.", "HSE06 single point (28 atoms, 12 k-points, spin-polarised): 41 s on 16 vCPUs (AMD EPYC).", "HSE06 DFPT permittivity and Born charges with their ground state (28 atoms, 12 k-points, spin-polarised): 12 min on 32 vCPUs (AMD EPYC).", "Together these used 62 vCPU-hours and 9.2 min of an H100."]}}